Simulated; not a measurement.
{"formula": "Cs3Cu3As2", "space_group": "R-3m", "property": "refractive index and optical absorption", "method": {"name": "r²SCAN+rVV10 by independent particles, moved to HSE06's gap, without excitons, local fields, phonons or spin–orbit coupling", "program": "dft", "known_error": "In our tests on 54 crystals with direct gaps over 1.2 eV, it missed the refractive index measured below the gap by 3% on average, while Abbe numbers were about a quarter too high, and absorption near the edge was often only half the measured."}, "notes": ["The onsets share the error of HSE06's gap. In our tests on 80 compounds of Cu or Ag, HSE06 missed the measured gap by 0.35 eV on average, and was usually too narrow.", "Coordinates of k are in the reciprocal axes of the conventional cell.", "The remaining notes are on the crystal's structure and ground state.", "The gap in r²SCAN+rVV10 is typically 20 to 30% too narrow, by our tests."], "caution": "Some of these results are doubtful; see the notes after them.", "structure": {"cell": {"a": 6.238, "c": 20.962}, "sites": [["Cs", "3a", 0, 0, 0], ["Cs", "6c", 0, 0, 0.4102], ["Cu", "9d", 0.5, 0, 0.5], ["As", "6c", 0, 0, 0.2367]], "relaxed_in": "r²SCAN+rVV10", "starting_structure": "a calculated one, made by putting other elements into a structure from the Materials Project or the Crystallography Open Database and relaxing it with the learned potential PET-OMat"}, "values": {"refractive_index_at_long_wavelengths": 2.58, "electronic_permittivity": 6.63, "refractive_index_at_589_nm": 3.09, "refractive_index_at_589_nm_by_polarisation": {"across c": 3.15, "along c": 2.96}, "birefringence_at_long_wavelengths": 0.094, "birefringence_at_589_nm": 0.189, "abbe_number": null, "onset_of_direct_absorption_at_1_per_μm_eV": 2.08, "onset_above_band_gap_eV": 0.06, "onset_of_direct_absorption_at_10_per_μm_eV": 2.55, "direct_absorption_at_589_nm_per_μm": 1.4, "efficiency_of_an_ideal_solar_cell_0.5_μm_thick_by_direct_absorption_percent": 19.8}, "ground_state": {"method": "r²SCAN+rVV10", "program": "dft", "energy_above_hull_meV_per_atom": 12, "magnetic_order": "none"}, "notes_on_the_results": {"notes": ["Every transition is moved up by 0.51 eV, which makes the least direct gap 2.05 eV, as in HSE06. The band gap in HSE06 is 2.02 eV, and without phonons nothing is absorbed between the two.", "The transition across r²SCAN+rVV10's least direct gap, at the zone-boundary point k = (0, 0.5, 1), is weak: its Kane energy 2|p|²/m is 0.76 eV, as a mean over polarisations (0.71 across c and 0.86 along c). The first transition at that point whose mean Kane energy is 1 eV or more lies 0.57 eV higher.", "The polarisations' onsets lie close together: their spread, from where one reaches 1 per μm to where all do, is 0.01 eV.", "Up to 9 eV, the mean ε₂, smoothed by 0.1 eV, has peaks of 9.5 at 4.4 eV and 6.0 at 5.9 eV.", "Light of 589 nm lies above the direct gap, so the index there is the real part of a complex one, which we haven't tested and which can change fast with the wavelength. The mean index rises by 0.6324 from 656 to 486 nm, for an Abbe number of 3.3, which doesn't count, since the crystal absorbs at or near those wavelengths.", "Sunlight (AM1.5G) offers 14.2 mA/cm² above the band gap of 2.02 eV, of which a film 500 nm thick on a mirror, with no reflection at its front, absorbs 12.5. With only the radiative loss of a perfect absorber with that gap, a film's efficiency would be 19.8%."]}, "run_times": {"this_property": ["HSE06 single point with band energies (8 atoms, 108 k-points, bands at 4 k-points): 30 s on 16 vCPUs (AMD EPYC).", "r²SCAN+rVV10 single point with independent-particle optics (8 atoms, 108 k-points, 99 bands, k·p interpolation between the k-points): 32 s on 4 vCPUs (AMD EPYC).", "r²SCAN+rVV10 single point with independent-particle optics (8 atoms, 108 k-points, 1 k-point for the optics, 16 empty bands): 19 s on 4 vCPUs (AMD EPYC).", "Together these used 11 vCPU-minutes."]}}